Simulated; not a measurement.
{"formula": "Nb2Ni3Pt4", "space_group": "C2/m", "property": "orbital make-up of the electronic states", "method": {"name": "r²SCAN, with Löwdin's projections of the states", "program": "our DFT code", "known_error": "In our tests on 61 crystals, our DFT code and VASP agreed within 0.05 eV on a centre and 1 point on a share nine times in ten, but another choice of orbitals often changes a share by 10 to 60% of itself, and typically moves a centre by 0.1 eV, or by 0.3 for an early metal's d and 0.7 for a metal's p."}, "notes": ["Our DFT code projects the states on free atoms' orbitals, made orthogonal by Löwdin's method, and our own script averages over energy, so counts and shares are approximate.", "A shell's centre is the mean energy of the middle 80% of its filled states, over all its element's atoms, and its marks are the means around their 10% and 90% points. Its count includes its share of the bonds, so a formally empty shell has one too.", "Energies are from the Fermi level, and states are counted down to −12 eV, or −17 for Nb 4d. A shell may have gaps between its marks, so its centre is a mean and needn't be a level. Weight in a distant band can pull a mark far out, and the centre too.", "Densities of states are of both spins, and are converged to about 5%, except beside narrow peaks and in dips. Those at the Fermi level are averaged over about 0.1 eV, so beside a steep edge they take in its tail.", "The rest of the states lies in shells that aren't named, such as most elements' outer s, or in no orbital, as between the atoms. Most metals' empty p shells aren't projected on, so their neighbours' counts and shares take in part of that weight.", "These states are calculated without spin–orbit coupling, which would split Pt 5d."], "values": {"filled_shells": {"Nb 4d": {"electrons_per_atom": 4.2, "centre_eV": -3.27, "lower_mark_eV": -6.1, "upper_mark_eV": -0.6}, "Ni 3d": {"electrons_per_atom": 8.8, "centre_eV": -1.59, "lower_mark_eV": -3.6, "upper_mark_eV": -0.5}, "Pt 5d": {"electrons_per_atom": 8.9, "centre_eV": -3.98, "lower_mark_eV": -5.9, "upper_mark_eV": -1.3}}, "states_at_the_fermi_level_per_eV_per_atom": 0.61, "mean_states_per_eV_per_atom_in_ranges_from_the_fermi_level": {"−1.5 to 0 eV": 1.46, "−0.3 to 0 eV": 1.02, "0 to 0.3 eV": 0.51, "0 to 1.5 eV": 0.5}, "shares_at_the_fermi_level_percent": {"Ni 3d": 37, "Nb 4d": 24, "Pt 5d": 23, "the rest": 15}, "states_at_the_fermi_level_per_eV_per_atom_of_its_element": {"Nb 4d": 0.67, "Ni 3d": 0.68, "Pt 5d": 0.32}}, "structure": {"cell": {"a": 8.725, "b": 3.846, "c": 8.052, "beta": 110.05}, "sites": [["Nb", "4i", 0.3249, 0, 0.7659], ["Ni", "2a", 0, 0, 0], ["Ni", "4i", 0.3355, 0, 0.4483], ["Pt", "4i", 0.0131, 0, 0.3378], ["Pt", "4i", 0.3373, 0, 0.1113]], "relaxed_in": "r²SCAN", "starting_structure": "a calculated one from the Alexandria database"}, "ground_state": {"method": "r²SCAN", "program": "our DFT code", "energy_above_hull_meV_per_atom": 53, "magnetic_order": "none"}, "notes_on_the_results": {"notes": ["Within 1.5 eV of the Fermi level the density of states, per eV and atom and averaged over about 0.1 eV, is highest (2.00) at −1.15 eV. It stays above half of that from −2.78 to −0.12 eV, which reaches beyond those 1.5 eV. Within 1.5 eV of the Fermi level it is lowest (0.29) at +0.80 eV."]}, "run_times": {"this_property": ["Our DFT code, r²SCAN single point with density of states (9 atoms, 11×11×11 k-mesh, 20×20×20 k-mesh for the density of states): 2.1 min on 16 vCPUs (AMD EPYC)."]}}